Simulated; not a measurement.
{"title": "The residual resistivity of Al3Li (L12) with a long-range order of 0.74", "composition, at.%": {"Li": 25.0, "Al": 75.0}, "the perfect crystal": "Al3Li (L12), Pm-3m (221)", "series": ["The residual resistivity of Al3Li (L12) as it loses its order", "The residual resistivity of aluminides with a long-range order of about 0.75"], "method": "The Kubo–Greenwood formula, summed by our own script on the levels and velocities of plane-wave PAW DFT in VASP 6.6.1, in r²SCAN, PBEsol and LDA, all on structures that PBEsol relaxed at 400 eV on 2×2×2 k-points. Each method has one self-consistent run on each cell, on 8 other inequivalent k-points, at 400 eV, with a Gaussian smearing of 0.1 eV and the PBE PAW datasets Li and Al. The runs have no spin, and no moments were tried. A periodic cell conducts perfectly by itself, so each one's conductivity, as a mean over directions, was summed with an added scattering rate η of 0.1 to 0.5 eV (a Lorentzian's half width), and fitted to 1/(ρ + aη) + cη. The result is the cells' mean ρ, and the extrapolation is our own. The atoms are at rest, so it leaves out phonons, as well as grain boundaries, surfaces, spin–orbit coupling and localisation beyond the cell.", "structures found by": "Three supercells of different shapes each had 52 Li and 156 Al sites. In each, 10 random atoms of each element swapped places. The long-range order is 1 less the shares of each element's sites that hold the other, so that 0 is random. Each cell was shaken and relaxed on the learned potential PET-MAD, and PBEsol then relaxed its atoms and its cell. The disorder is frozen in, and wasn't annealed. We didn't calculate whether the crystal would hold so much, or would hold it in this form, so a real film may instead have other defects, clusters or a second phase.", "our tests": "We compared about 680 of our results with about 3 defects for each 100 sites, in PBEsol, with the dilute limit by another method and program, which they needn't match exactly. In hosts with ample carriers, about 530 defects with no spin gave a median of 0.99 times that limit, with four fifths between 0.78 and 1.22 times, and all between 0.3 and 2.5. Another 70 weak scatterers, whose limit is under 5 µΩ·cm, gave 0.8 to 2.3 times, and 34 that were run with spin 0.2 to 1.9. In semimetals and other hosts with few carriers, 46 gave 0.1 to 3.3 times. That leaves out the cases that we call unresolved and ten whose guests lay in another place, and no larger amount was compared. The functionals share these errors, so their spread is no bound on them.", "lab check": "This method narrowly passed its lab check on crystals. r²SCAN (or PBEsol, for three with moments) was off by a factor of 1.32 on average, where our limit for passing is 1.35, against the measured residual resistivities of 21 crystals with 2 to 26% of vacancies or solutes. It gave 0.6 to 1.3 times the measured value, but 3.5 times for one nitride whose perfect crystal is unstable. It put in the right order all ten pairs that differ only in amount, and whose measured values differ by over 20%. None had interstitials or exchanged atoms, and none was of NiAl, TiN, Ru, Mo, Rh or Ir.", "results": {"r²SCAN": {"the residual resistivity, in µΩ·cm": 19.1, "the same from each cell alone, µΩ·cm": [18.1, 20.9, 18.3], "the same from η of 0.2 to 0.6 eV, µΩ·cm": 20.3, "the same for the perfect crystal, which should give zero, µΩ·cm": 0.1, "states at the Fermi level, per eV and atom": 0.33, "the perfect crystal's states there": 0.32, "energy over the perfect crystal, eV per atom": 0.022}, "PBEsol": {"the residual resistivity, in µΩ·cm": 18.2, "the same from each cell alone, µΩ·cm": [17.1, 19.8, 17.6], "the same from η of 0.2 to 0.6 eV, µΩ·cm": 19.4, "the same for the perfect crystal, which should give zero, µΩ·cm": 0.1, "states at the Fermi level, per eV and atom": 0.35, "the perfect crystal's states there": 0.33, "energy over the perfect crystal, eV per atom": 0.019}, "LDA": {"the residual resistivity, in µΩ·cm": 18.1, "the same from each cell alone, µΩ·cm": [17.0, 19.7, 17.7], "the same from η of 0.2 to 0.6 eV, µΩ·cm": 19.4, "the same for the perfect crystal, which should give zero, µΩ·cm": 0.1, "states at the Fermi level, per eV and atom": 0.35, "the perfect crystal's states there": 0.32, "energy over the perfect crystal, eV per atom": 0.022}}, "the methods' range, as % of their mean": 5, "each element's rough share of the states at the Fermi level within the atoms' spheres, in r²SCAN, %": {"Li": 14, "Al": 86}, "the relaxed cells, in PBEsol": {"density, g/cm³": 2.26, "the perfect crystal's density, g/cm³": 2.28, "swelling over the perfect crystal with as many sites, % by volume (unsure by 0.5 points or more)": 1.0, "the largest principal strain of any cell against the perfect crystal, at equal volumes, % (unsure by up to 2 points)": 0.4, "rms move of the atoms from their sites, Å": 0.03, "shortest and typical distance from an atom of the first element to the nearest of the second, Å": {"Li–Li": [2.77, 2.84], "Li–Al": [2.78, 2.81], "Al–Al": [2.75, 2.82]}}, "the first cell": {"vectors, Å": [[0.003, -12.06, -8.003], [-0.007, -8.044, 12.011], [-16.072, -0.001, 0.008]], "atoms, Å": [["Li", -12.04, -16.06, 0.02], ["Li", -12.06, -16.09, 4.01], ["Li", -12.04, -12.06, -3.98], ["Li", -12.03, -12.05, 0.01], ["Li", -12.07, -12.08, 4.02], ["Li", -10.04, -12.06, 6.01], ["Li", -12.04, -12.09, 8.02], ["Li", -12.04, -8.05, -3.99], ["Li", -12.02, -8.04, 0.01], ["Li", -12.04, -8.04, 4.02], ["Li", -10.04, -8.06, 6.01], ["Li", -12.04, -8.05, 8.01], ["Li", -12.02, -4.03, -0.01], ["Li", -12.06, -8.06, 12.01], ["Li", -8.06, -16.05, 0.02], ["Li", -8.05, -12.06, -4.01], ["Li", -8.07, -12.05, 0.02], ["Li", -8.05, -12.08, 4.01], ["Li", -8.05, -12.07, 8.01], ["Li", -8.05, -8.08, -3.99], ["Li", -6.05, -8.04, -2.0], ["Li", -8.07, -8.03, 0.0], ["Li", -8.07, -8.05, 4.01], ["Li", -6.03, -6.02, 4.02], ["Li", -6.07, -8.02, 6.03], ["Li", -8.08, -8.06, 8.01], ["Li", -8.04, -4.0, 0.0], ["Li", -8.04, -4.0, 4.01], ["Li", -6.03, -16.09, -1.96], ["Li", -8.04, -0.02, 0.0], ["Li", -8.04, -10.08, -6.02], ["Li", -4.03, -16.07, 0.03], ["Li", -4.03, -16.1, 4.0], ["Li", -4.02, -12.05, -4.0], ["Li", -4.01, -10.06, -1.97], ["Li", -4.02, -10.05, 1.98], ["Li", -4.03, -12.06, 4.01], ["Li", -4.02, -8.07, -4.01], ["Li", -4.04, -8.02, 0.03], ["Li", -4.02, -8.05, 3.99], ["Li", -4.04, -8.05, 8.0], ["Li", -4.02, -18.09, 2.01], ["Li", -4.04, -4.01, 0.0], ["Li", -4.02, -4.03, 3.98], ["Li", -4.04, -20.09, 4.01], ["Li", -16.06, -16.07, 4.02], ["Li", -16.06, -12.06, -4.0], ["Li", -16.05, -12.07, 0.02], ["Li", -16.05, -12.07, 4.02], ["Li", -16.07, -12.06, 8.01], ["Li", -16.06, -8.06, 4.02], ["Li", -0.01, -4.03, 0.0], ["Al", -10.04, -14.06, 0.02], ["Al", -10.07, -16.09, 2.01], ["Al", -12.05, -14.07, 2.01], ["Al", -10.05, -14.11, 4.02], ["Al", -10.07, -16.14, 6.01], ["Al", -12.03, -14.11, 6.02], ["Al", -10.07, -10.07, -4.01], ["Al", -10.04, -12.05, -1.99], ["Al", -12.04, -10.04, -2.0], ["Al", -10.06, -10.05, 0.01], ["Al", -10.06, -12.06, 2.05], ["Al", -12.06, -10.05, 2.01], ["Al", -10.06, -10.07, 4.01], ["Al", -12.06, -10.06, 6.02], ["Al", -10.05, -10.07, 8.02], ["Al", -10.03, -4.03, -2.02], ["Al", -12.07, -10.06, 10.02], ["Al", -10.05, -6.07, -4.02], ["Al", -10.02, -8.03, -2.0], ["Al", -12.05, -6.04, -1.99], ["Al", -10.04, -6.03, 0.02], ["Al", -10.06, -8.05, 2.04], ["Al", -12.06, -6.03, 2.0], ["Al", -10.04, -6.0, 4.02], ["Al", -12.05, -6.01, 6.02], ["Al", -10.08, -6.01, 8.0], ["Al", -10.07, -8.06, 9.98], ["Al", -12.06, -18.1, 2.01], ["Al", -10.05, -2.02, -0.01], ["Al", -10.05, -4.02, 2.02], ["Al", -12.05, -2.01, 2.01], ["Al", -12.05, -4.01, 4.01], ["Al", -10.05, -14.05, -3.98], ["Al", -10.03, -16.04, -1.98], ["Al", -12.05, -14.06, -1.99], ["Al", -10.08, -18.11, 4.02], ["Al", -10.07, -12.07, -6.0], ["Al", -12.08, -10.07, -6.0], ["Al", -6.03, -14.04, 0.01], ["Al", -6.05, -16.09, 1.98], ["Al", -8.02, -14.08, 2.03], ["Al", -8.05, -16.12, 4.02], ["Al", -6.03, -14.08, 4.02], ["Al", -6.03, -16.1, 6.03], ["Al", -8.05, -14.12, 6.02], ["Al", -6.04, -10.09, -4.03], ["Al", -6.03, -12.02, -2.0], ["Al", -8.03, -10.06, -2.0], ["Al", -6.08, -10.07, 0.05], ["Al", -6.06, -12.05, 2.03], ["Al", -8.06, -10.07, 2.0], ["Al", -6.06, -10.04, 4.0], ["Al", -6.07, -12.09, 6.0], ["Al", -8.02, -10.07, 6.0], ["Al", -6.03, -10.06, 7.99], ["Al", -6.02, -3.98, -2.01], ["Al", -8.02, -10.04, 10.02], ["Al", -6.03, -14.07, 8.01], ["Al", -8.02, -6.01, -2.01], ["Al", -6.03, -5.99, -0.03], ["Al", -6.07, -8.03, 1.99], ["Al", -8.03, -6.03, 2.0], ["Al", -8.12, -6.01, 6.08], ["Al", -6.08, -6.02, 8.02], ["Al", -6.06, -8.02, 9.97], ["Al", -8.08, -18.1, 2.02], ["Al", -6.03, -2.01, 0.02], ["Al", -6.03, -4.03, 2.0], ["Al", -8.05, -1.99, 2.0], ["Al", -6.02, -14.08, -3.98], ["Al", -8.02, -14.03, -1.99], ["Al", -6.05, -18.09, 4.0], ["Al", -6.02, -12.06, -5.99], ["Al", -2.01, -14.07, 0.0], ["Al", -1.98, -16.09, 2.01], ["Al", -4.03, -14.07, 2.01], ["Al", -2.02, -14.07, 4.01], ["Al", -2.0, -16.08, 6.01], ["Al", -4.03, -14.09, 6.01], ["Al", -1.98, -10.06, -3.99], ["Al", -1.99, -12.06, -1.99], ["Al", -4.04, -12.02, 0.02], ["Al", -1.99, -10.06, 0.0], ["Al", -1.99, -12.06, 2.01], ["Al", -1.99, -10.05, 4.0], ["Al", -2.02, -12.06, 6.01], ["Al", -4.05, -10.08, 5.99], ["Al", -4.04, -12.06, 8.0], ["Al", -2.01, -10.06, 8.01], ["Al", -2.02, -4.03, -2.0], ["Al", -4.02, -10.02, 10.01], ["Al", -2.02, -14.07, 8.0], ["Al", -2.01, -8.05, -2.0], ["Al", -4.03, -6.04, -2.01], ["Al", -2.01, -6.02, 0.01], ["Al", -1.97, -8.05, 2.0], ["Al", -4.02, -6.05, 1.99], ["Al", -2.0, -6.03, 4.0], ["Al", -2.02, -8.05, 6.01], ["Al", -3.95, -6.03, 6.08], ["Al", -1.98, -6.04, 8.03], ["Al", -2.0, -8.03, 10.0], ["Al", -2.01, -2.01, 0.0], ["Al", -1.99, -4.02, 2.0], ["Al", -4.03, -1.99, 2.0], ["Al", -2.0, -14.06, -4.0], ["Al", -2.02, -16.07, -2.0], ["Al", -4.02, -14.04, -1.98], ["Al", -1.97, -18.1, 3.99], ["Al", -1.99, -12.06, -6.01], ["Al", -3.99, -10.06, -6.02], ["Al", -16.06, -16.08, 0.0], ["Al", -14.06, -14.07, 0.01], ["Al", -14.05, -16.08, 2.01], ["Al", -0.01, -14.07, 2.0], ["Al", -14.06, -14.08, 4.01], ["Al", -14.07, -16.08, 6.01], ["Al", -16.07, -14.07, 6.02], ["Al", -14.06, -10.05, -4.0], ["Al", -14.06, -12.06, -2.0], ["Al", -16.06, -10.05, -1.98], ["Al", -14.04, -10.05, 0.01], ["Al", -14.05, -12.06, 2.01], ["Al", -16.06, -10.06, 2.0], ["Al", -14.06, -10.05, 4.01], ["Al", -14.04, -12.06, 6.02], ["Al", -16.08, -10.07, 6.01], ["Al", -14.07, -10.06, 8.02], ["Al", -14.07, -4.03, -1.99], ["Al", -0.02, -10.05, 10.0], ["Al", -16.06, -8.05, -3.99], ["Al", -14.06, -6.03, -3.99], ["Al", -14.04, -8.04, -1.99], ["Al", -0.01, -6.03, -2.01], ["Al", -16.05, -8.03, 0.01], ["Al", -14.06, -6.03, 0.01], ["Al", -14.05, -8.03, 2.01], ["Al", -16.07, -6.03, 2.02], ["Al", -14.06, -6.04, 4.01], ["Al", -14.03, -8.05, 6.01], ["Al", -16.07, -6.04, 6.01], ["Al", -16.06, -8.05, 8.0], ["Al", -14.06, -6.04, 8.0], ["Al", -14.05, -8.05, 10.01], ["Al", -16.04, -18.09, 2.02], ["Al", -14.06, -2.02, 0.02], ["Al", -14.06, -4.02, 2.01], ["Al", -16.07, -2.02, 2.02], ["Al", -16.07, -4.02, 4.03], ["Al", -14.06, -14.06, -3.99], ["Al", -14.05, -4.02, 6.01], ["Al", -16.07, -14.06, -1.99], ["Al", -16.07, -8.05, 12.01], ["Al", -14.06, -18.1, 4.01], ["Al", -14.07, -12.06, -5.99], ["Al", -0.01, -10.05, -6.01]]}, "run_times": ["relaxations with the learned potential PET-MAD, and not DFT, 4 runs (208 atoms): 24 to 29 s each on 4 vCPUs (Intel Xeon).", "PBEsol relaxation, in VASP, 4 runs (208 atoms): 136 to 398 s each on 32 vCPUs (AMD EPYC, Intel Xeon).", "r²SCAN single point with optical matrix elements, in VASP, 6 runs (208 atoms): 706 to 2,209 s each on 32 vCPUs (AMD EPYC, Intel Xeon).", "PBEsol single point with optical matrix elements, in VASP, 6 runs (208 atoms): 423 to 590 s each on 32 vCPUs (AMD EPYC, Intel Xeon).", "LDA single point with optical matrix elements, in VASP, 6 runs (208 atoms): 294 to 743 s each on 32 vCPUs (AMD EPYC, Intel Xeon)."]}